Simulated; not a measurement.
{"formula": "Cu6AgSn", "space_group": "P-6m2", "property": "orbital make-up of the electronic states", "method": {"name": "r²SCAN, with Löwdin's projections of the states", "program": "our DFT code", "known_error": "In our tests on 61 crystals, our DFT code and VASP agreed within 0.05 eV on a centre and 1 point on a share nine times in ten, but another choice of orbitals often changes a share by 10 to 60% of itself, and typically moves a centre by 0.1 eV, or by 0.3 for an early metal's d and 0.7 for a metal's p."}, "notes": ["Our DFT code projects the states on free atoms' orbitals, made orthogonal by Löwdin's method, and our own script averages over energy, so counts and shares are approximate.", "A shell's centre is the mean energy of the middle 80% of its filled states, over all its element's atoms, and its marks are the means around their 10% and 90% points. Its count includes its share of the bonds, so a formally empty shell has one too.", "Energies are from the Fermi level, and states are counted down to −12 eV, or −17 for Sn 5s and Sn 5p. A shell may have gaps between its marks, so its centre is a mean and needn't be a level. Weight in a distant band can pull a mark far out, and the centre too.", "Densities of states are of both spins, and are converged to about 5%, except beside narrow peaks and in dips. Those at the Fermi level are averaged over about 0.1 eV, so beside a steep edge they take in its tail.", "These states are calculated without spin–orbit coupling, which would split Sn 5p.", "The remaining notes are on the crystal's structure and ground state.", "r²SCAN puts grey tin, the reference for Sn, about 0.1 eV per atom too far below white tin, the metal (against the real difference in Mehl et al., arXiv:2010.07168). So a metal's formation energy can be about 0.1 eV too high for each Sn atom, as our fit to measured intermetallics also finds, with a wide scatter. That changes its energy above the hull only where elemental Sn is a competing phase."], "caution": "Some of these results are doubtful; see the notes after them.", "values": {"filled_shells": {"Cu 3d": {"electrons_per_atom": 9.8, "centre_eV": -3.16, "lower_mark_eV": -4.6, "upper_mark_eV": -2.2}, "Ag 4d": {"electrons_per_atom": 9.8, "centre_eV": -5.33, "lower_mark_eV": -6.2, "upper_mark_eV": -3.0}, "Sn 5s": {"electrons_per_atom": 1.5, "centre_eV": -8.33, "lower_mark_eV": -10.5, "upper_mark_eV": -1.9}, "Sn 5p": {"electrons_per_atom": 3.4, "centre_eV": -4.22, "lower_mark_eV": -7.1, "upper_mark_eV": -0.8}}, "states_at_the_fermi_level_per_eV_per_atom": 0.28, "mean_states_per_eV_per_atom_in_ranges_from_the_fermi_level": {"−1.5 to 0 eV": 0.31, "−0.3 to 0 eV": 0.25, "0 to 0.3 eV": 0.31, "0 to 1.5 eV": 0.26}, "shares_at_the_fermi_level_percent": {"Cu 3d": 23, "Sn 5p": 18, "Sn 5s": 3, "Ag 4d": 2, "the rest": 54}, "states_at_the_fermi_level_per_eV_per_atom_of_its_element": {"Cu 3d": 0.086, "Ag 4d": 0.042, "Sn 5s": 0.07, "Sn 5p": 0.41}}, "structure": {"cell": {"a": 5.353, "c": 4.332}, "sites": [["Cu", "3j", 0.5086, 0.4914, 0], ["Cu", "3k", 0.8264, 0.1736, 0.5], ["Ag", "1a", 0, 0, 0], ["Sn", "1d", "1/3", "2/3", 0.5]], "relaxed_in": "r²SCAN", "starting_structure": "a calculated one from the Alexandria database"}, "ground_state": {"method": "r²SCAN", "program": "our DFT code", "energy_above_hull_meV_per_atom": 56, "magnetic_order": "none"}, "repeats": [{"of": "the analysis of the shells", "report": ["Our own script projected VASP's r²SCAN states of our DFT code's structure on free atoms' orbitals, made orthogonal by Löwdin's method, so counts and shares are approximate.", "Filled states per atom, of the shells that this analysis covers, with their centre, and in brackets their mean energies around the 10% and the 90% mark: Cu 3d, 9.8 electrons at −3.17 eV (−4.58 to −2.16); Ag 4d, 9.8 electrons at −5.33 eV (−6.19 to −3.04); Sn 5s, 1.5 electrons at −8.26 eV (−10.46 to −1.86); Sn 5p, 3.5 electrons at −4.23 eV (−7.12 to −0.78).", "Energies are from the Fermi level, and states are counted down to −12 eV, or −17 for Sn 5s and Sn 5p. A shell may have gaps between its marks, and a little weight in a distant band can pull either one far out."]}, {"of": "the analysis of the Fermi level", "report": ["Our own script projected VASP's r²SCAN states of our DFT code's structure on free atoms' orbitals, made orthogonal by Löwdin's method, so counts and shares are approximate.", "States at the Fermi level, per eV and per atom of each element: Cu 3d 0.087, Ag 4d 0.042, Sn 5s 0.073 and Sn 5p 0.419. So the states there are 23% Cu 3d, 2% Ag 4d, 3% Sn 5s, 18% Sn 5p and 54% in other orbitals.", "All the states, of both spins, per eV and atom: 0.285 at the Fermi level. Below it they average 0.252 over 0.3 eV and 0.313 over 1.5 eV, and above it 0.310 and 0.265.", "Within 1.5 eV of the Fermi level, and averaged over about 0.1 eV, that density is highest (0.44) at −1.20 eV. It is lowest (0.22) at +1.35 eV."]}], "notes_on_the_results": {"notes": ["Within 1.5 eV of the Fermi level the density of states, per eV and atom and averaged over about 0.1 eV, is highest (0.44) at −1.20 eV. Within 1.5 eV of the Fermi level it is lowest (0.22) at +1.35 eV.", "The rest of the states lies in shells that aren't named, such as most elements' outer s, or in no orbital, as between the atoms. At the Fermi level it is so large that the named shells are a poor description. Most metals' empty p shells aren't projected on, so their neighbours' counts and shares take in part of that weight.", "The remaining notes are on the crystal's structure and ground state.", "The crystal's relaxation began in space group Amm2 with 8 atoms in the primitive cell, and ended within 0.03 Å of the higher symmetry of space group P-6m2."]}, "run_times": {"this_property": ["Our DFT code, r²SCAN single point with density of states (8 atoms, 8×8×8 k-mesh, 2,940-point k-mesh for the density of states): 66 s on 16 vCPUs (Intel Xeon)."]}}